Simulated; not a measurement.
{"formula": "Pa2NiSi3", "space_group": "Pmm2", "property": "plasma frequency and Fermi velocity", "method": {"name": "r²SCAN", "program": "The DFT code and BoltzTraP2 26.3.1", "known_error": "In our tests on 28 metals, its plasma frequencies missed the measured ones by 13% in the median and were mostly too high, most of all in the magnets Fe and FeSn, at 1.7 and 2.6 times the measured."}, "notes": ["BoltzTraP2 interpolated the bands from 312 irreducible k-points. The sums over the Fermi surface are at 300 K, without spin–orbit coupling. The plasma frequency is Drude's, unscreened. All electrons are taken to have one mean free path λ, which isn't calculated. Correlations that make electrons heavier are left out.", "In reality an actinide's 5f bands are much changed by spin–orbit coupling and by correlation, which are left out, so these figures are only a rough guide wherever those bands reach the Fermi level.", "The remaining notes are on the crystal's structure and ground state.", "Few compounds of Pa have been made, so a missing competing phase is likelier than usual.", "DFT can miss strong correlation in the 5f bands of protactinium, so the real states at the Fermi level may be quite different."], "structure": {"cell": {"a": 3.992, "b": 3.986, "c": 6.814}, "sites": [["Pa", "1a", 0, 0, 0], ["Pa", "1b", 0, 0.5, 0.4992], ["Ni", "1c", 0.5, 0, 0.6718], ["Si", "1c", 0.5, 0, 0.3453], ["Si", "1d", 0.5, 0.5, 0.1685], ["Si", "1d", 0.5, 0.5, 0.8249]], "relaxed_in": "r²SCAN", "starting_structure": "a calculated one from the Open Quantum Materials Database"}, "values": {"plasma_frequency_eV": 2.65, "rms_fermi_velocity_1e5_m_per_s": 2.15, "resistivity_times_mean_free_path_1e-16_ohm_m2": 16.4, "lowest_plasma_frequency_eV": 1.99, "highest_plasma_frequency_eV": 3.12, "resistivity_times_mean_free_path_along_best_axis_1e-16_ohm_m2": 13.0, "resistivity_times_mean_free_path_along_worst_axis_1e-16_ohm_m2": 26.0}, "ground_state": {"method": "r²SCAN", "program": "dft", "energy_above_hull_meV_per_atom": 14, "magnetic_order": "none"}, "notes_on_the_results": {"notes": ["The plasma frequency is 3.12 eV along b, 2.72 along a and 1.99 along c, with a root mean square of 2.65. On their own k-mesh, these sums have 1.05 states per eV and atom at the Fermi level.", "The resistivity times λ is 13.0 × 10⁻¹⁶ Ω m² along b, 14.7 along a and 26.0 along c, with a harmonic mean of 16.4.", "The remaining notes are on the crystal's structure and ground state.", "The crystal lies 14 meV per atom above another structure of this formula, one built by analogy with a form of Th₂NiSi₃, in space group P-6m2."]}, "run_times": {"this_property": ["r²SCAN single point with band energies (6 atoms, 392 k-points, bands at 123 k-points): 11 s on 4 vCPUs (AMD EPYC).", "r²SCAN single point with band energies, 2 runs (6 atoms, 392 k-points): 8 s (bands at 320 k-points) and 10 s (bands at 312 k-points) on 16 vCPUs (Intel Xeon).", "BoltzTraP2, band interpolation and Boltzmann transport, 2 runs (6 atoms, 5 bands): 4 s (123 irreducible k-points) and 4 s (312 irreducible k-points) on 4 vCPUs (AMD EPYC).", "Together these used 6.1 vCPU-minutes."]}}